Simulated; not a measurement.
{"formula": "Gd3IO8", "space_group": "Cmcm", "property": "Mössbauer parameters", "of": {"nucleus": "155Gd"}, "method": {"name": "r²SCAN", "program": "dft", "known_error": "In our tests its isomer shifts missed 17 measured ones by 0.02 mm/s on average, of a range of 0.7."}, "notes": ["The parameters are for atoms at rest. Velocities are for the γ ray of 86.5 keV. The coupling is eQVzz, for the ground level's tabulated quadrupole moment Q of +1270 mb (Stone, IAEA, INDC(NDS)-0833, 2021). A site's number counts its element's sites in the structure's order.", "The isomer shift is against a source in SmPd₃, from the density at the nucleus by a straight line that is fitted to the measured shifts of 17 sites. Thirteen of those sites are in closely related silicides, and none is in an oxide. In our tests on three metals, Vzz was 0.4 to 1.6 times the measured one.", "Spin–orbit coupling is left out, which can move the gradients at and beside Gd and I. In our tests it moved some heavy elements' by next to nothing, and Bi's in Bi₂Se₃ by over half.", "The gradients are those of the magnetic state, whose order, uneven filling of the orbitals or slight distortion can give a site a gradient or an asymmetry that the structure's symmetry forbids.", "The remaining notes are on the crystal's structure and ground state.", "The gap in r²SCAN is typically 20 to 30% too narrow, by our tests.", "r²SCAN can choose the wrong magnetic order, or give one to a crystal that really has none."], "caution": "The crystal's structure or ground state is in some doubt; see the notes after the results.", "structure": {"cell": {"a": 8.324, "b": 12.043, "c": 6.146}, "sites": [["Gd", "4c", 0, 0.1014, 0.25], ["Gd", "8g", 0.2208, 0.3917, 0.25], ["I", "4c", 0, 0.6829, 0.25], ["O", "4c", 0, 0.5291, 0.25], ["O", "4c", 0, 0.8391, 0.25], ["O", "8e", 0.1629, 0, 0], ["O", "8f", 0, 0.3103, 0.0536], ["O", "8g", 0.2268, 0.694, 0.25]], "relaxed_in": "r²SCAN", "starting_structure": "a guess, made by putting other elements into another crystal's structure, and relaxing or resizing it with learned potentials"}, "values": {"sites": {"Gd1": {"isomer_shift_mm_per_s": 0.61, "quadrupole_coupling_mm_per_s": -5.07, "Vzz_1e21_V_per_m2": -11.5, "asymmetry": 0.61, "Vzz_axis": "along a"}, "Gd2": {"isomer_shift_mm_per_s": 0.53, "quadrupole_coupling_mm_per_s": -9.96, "Vzz_1e21_V_per_m2": -22.6, "asymmetry": 0.19, "Vzz_axis": "at 45° to its shortest bond (to O)"}}, "mean_isomer_shift_mm_per_s": 0.56}, "ground_state": {"method": "r²SCAN", "program": "dft", "energy_above_hull_meV_per_atom": 0, "magnetic_order": "antiferromagnetic", "kind_of_order_is_decided_in_this_method": false}, "notes_on_the_results": {"notes": ["No hyperfine field is given, since in our tests at Eu and Gd its contact part was 3 to 8 times the whole measured field.", "The remaining notes are on the crystal's structure and ground state.", "The magnetic order is undecided, since the lowest states are too close to rank with confidence.", "The gap depends on the order: in r²SCAN and on the same k-points, another state, with a net moment of 7.0 μB per formula unit, has a gap that is 0.08 eV narrower."]}, "run_times": {"this_property": ["r²SCAN single point with electric field gradients (24 atoms, 120 k-points, spin-polarised): 1.8 min on 16 vCPUs (Intel Xeon)."]}}